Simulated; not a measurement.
{"film": "amorphous In–Sn–Zn oxide (In:Sn:Zn = 4:1:1)", "defect": "an oxygen vacancy", "series": "Oxygen vacancies in amorphous In–Sn–Zn oxide (In:Sn:Zn = 4:1:1), from site to site", "method": "Plane-wave PAW DFT in our DFT code, at the one k-point (¼, ¼, ¼) and at the film's own fixed lattice. r²SCAN found the structures, with the middle of a smooth cutoff at 330 eV in the searches and then at 540 eV. HSE06, DD-PBE0 and HISS are single points at those structures, at 510 eV. DD-PBE0 has 1/ε∞ = 0.248 of exact exchange, by the film's calculated ε∞, and HISS is a double range-separated hybrid. An even number of electrons was relaxed without spin, and then tested for a lower magnetic state in r²SCAN, but in the hybrids only at saddles with a narrow gap. \"HSE06, relaxed\" is no single point, but has each structure converged again in HSE06. At each charge DFT relaxed starting structures about the site, and for a full shell that stayed there a learned potential proposed more. The lowest form at the site was taken, which needn't be the lowest in the cell. Where hops were searched, it then settled, step by step, into any lower minimum that it reaches with its electrons kept, either over less than 0.2 eV or, if that minimum is no hop away, by a way no higher than its lowest hop. Values are for the settled form unless they say otherwise. A vacancy lies at that O site of the perfect film which is left over when all O are matched to those by the least movement, so it can move while trapped electrons stay on some of the same metals. An ionised one often settles at another site, and its main level then includes that move. Annealing, which wasn't done, would let an ionised one find lower sites and the glass close up further about it, and so raise its levels. Where no other start held two electrons, some moved metals or an O by 1 to 3 Å to make room for them, and how fast such a form arises is unknown. A formation energy has the Fermi level at the conduction edge, counts O from ½O₂ and H from ½H₂ at rest, and has Kumagai and Oba's correction for a charge's images. A level (q/q′) is the Fermi level at which those charges tie. Levels are counted from the same method's conduction edge in the perfect cell, with its atoms at rest, so a negative one is in the gap and a positive one in the band. That edge is at Γ, from a 2×2×2 mesh. Electrons that spread over more than a quarter of the atoms are the band's, and give no value. Atoms' shares and charges, lengths and harmonic wavenumbers are r²SCAN's. A free energy adds the ideal gas and three modes for each atom that comes or goes, and no other change in the film's vibrations or edges. To see whether the glass itself had relaxed, each full shell's form was undone, with any missing O put back in the best of up to 25 holes. A form one hop away wasn't, and may include such a gain. It's the end of one of the lowest few hops, and others may end lower. A metal counts as bonded to O and to H within 2.65 and 2.45 Å for In, 2.6 and 2.35 Å for Sn and 2.5 and 2.25 Å for Zn. A bond to O is broken or made if it passes that by 0.15 Å on both sides. Coordinates are in Å from the O, the vacant site, the H or the middle of two H.", "film's_making": "The film is modelled by 6 cubic and periodic cells of 150 atoms, with no surface and no hydrogen of their own. They're fully oxidised (In at +3, Sn at +4, Zn at +2), so no cation dopes them, and they have no carriers. A learned potential cooled each from a melt, at 30 K/ps from 1,900 to 700 K, at no pressure. Its cations began mixed at random, and cells so small can't show whether they would separate. r²SCAN relaxed the cells to zero pressure, though a cube keeps a shear stress, mostly of 1 to 2 GPa, and aged them: it put a vacancy (neutral, and +2) or a proton at each O, or a hydride beside each metal atom, relaxed, undid that and relaxed again, and kept forms that were over 0.04 eV lower with no O–O or metal–metal bond. A wider search can still find lower ones. A sputtered or ALD film isn't made so, and its structure may differ.", "known_errors": "A random sample of defects was repeated, across some tens of amorphous oxides of In or Sn with various other cations. At the same structures, 34 r²SCAN levels differed in VASP by 0.03 eV, and 70 formation energies by 0.05 (root mean squares; 2 and 4% of the gap). From each method's conduction edge, 136 levels lay on average 0.53 eV higher in r²SCAN than in the RPA with G₀W₀'s edge, and 0.38 higher in HSE06 (20 and 14% of G₀W₀'s gap). DD-PBE0's and HISS's differed from the RPA's by 2 and 4% of it (root mean squares), though their gaps are 19 and 23% wider. None of those was a one-electron level, or that of a hydroxyl's own search. The following tests are of the same methods in amorphous In–Ga–Zn oxides, and not in this film. At 34 sites r²SCAN's search was repeated with twice the effort and another seed. Of their 60 forms, 49 kept their energy within 0.05 eV. Seven came out lower, by up to 0.4 eV (about 30% of r²SCAN's gap), and four higher, by up to 0.75. Forms in five compositions were relaxed again in cells eight times as large, in r²SCAN at the lower cutoff and with no new search. Some bare vacancies then gave their electrons to the band, and fell by 0.4 to 1.5 eV (30% of r²SCAN's gap or more), so the small cell can hold forms that a film wouldn't. They were all three neutral ones whose filled level lay within 0.3 eV of the conduction edge, three of 13 from there to 0.7, and seven of nine at +1 within 0.6, but none of 13 deeper forms. With electrons kept at the defect, 39 levels moved by 0.05 eV (root mean square; 4% of that gap), and 81 formation energies by 0.06, but 20 others, in which more than five atoms move over 0.5 Å, by 0.18 (15%). Where the ionised vacancy barely stays at its site, how far it settles depends on the search. ", "lab_check": "Nothing that this method gives for defects in this film has been checked against measurements. Against six measured amorphous oxides with Sn or Mg, HSE06's gaps were on average 31% too narrow, and HISS's and DD-PBE0's 12 and 15% off (root mean squares). What follows is of the same method in oxides of In, Ga and Zn alone. We found no measured thermodynamic level or formation energy of this defect in an amorphous film, so those and their trends with composition are unchecked. In crystalline ZnO, each method makes the vacancy deep, with no stable +1 charge, as is observed. Its filled level's depth there was 32% (1.0 eV) less than its absorption peak's energy in HSE06, which misses our bar of 0.8 eV, and 9 to 11% less in DD-PBE0 and HISS. With no bar set, 53 neutral vacancies' filled levels in amorphous InGaZnO₄ were compared with the mean optical depths of states in two sorts of transistor, which were put down to vacancies only by comparison with DFT. On average HSE06's were 17 and 31% too shallow, DD-PBE0's 36 and 13% too deep, and HISS's within 15%. HSE06's gap of amorphous InGaZnO₄ is 21% under measured ones, and DD-PBE0's and HISS's are 8 to 9% over.", "cell": {"atoms": "In40 Sn10 Zn10 O90", "side_Å": 12.62, "film's_density_g/cm³": 6.72}, "site": "cell 5, site 115 (InSn2), an O that was chosen at random, apart from its cell's others", "that_O_in_the_perfect_film": {"its_metals_(and_how_many_O_each_has)": "Sn at 2.03 Å (6 O), Sn at 2.07 Å (6 O), In at 2.10 Å (6 O)", "Bader_charge_e": -1.3, "electron's_potential_energy_over_the_mean_at_O_eV": -0.07, "atoms_within_3.5_Å_xyz": "O 0.00 0.00 0.00; Sn 1.77 0.63 0.78; Sn -0.68 -1.50 1.25; In -1.76 0.88 -0.74; O -2.53 -1.05 0.07; O 1.15 -1.27 2.15; O -0.41 -2.77 -0.32; O 0.75 1.62 2.23; O 2.75 -1.12 -0.06; O -0.76 2.55 -1.48; O -1.50 -0.77 -2.56; O 2.42 1.72 -0.75; O -2.36 1.87 1.04; O -1.54 -0.48 2.79; Zn -1.92 -2.34 -1.43"}, "cell's_gap_eV": {"r²SCAN": 1.11, "HSE06": 2.09, "DD-PBE0": 2.77, "HISS": 3.01, "HSE06, relaxed": 2.17}, "calculated_static_permittivity_in_the_correction": 15.4, "charges": [{"charge": "+2", "starting_structures": "28, of which 9 went to another place or bonding", "has_settled_at_another_O_site": {"its_metals_(and_how_many_O_each_has)": "In at 2.08 Å (6 O), In at 2.16 Å (6 O), In at 2.18 Å (6 O), In at 2.38 Å (6 O)", "Bader_charge_e": -1.3, "electron's_potential_energy_over_the_mean_at_O_eV": 0.04}, "from_the_chosen_site_Å": 3.04, "film's_change": {"furthest_move": "O by 3.00 Å", "move_over_0.5_Å": "5 O and 3 In", "bonds_broken": "8 In–O and 1 Sn–O", "bonds_made": "4 In–O and 3 Sn–O"}, "atoms_within_3.5_Å_xyz": "In -1.00 -1.82 0.75; O 0.62 -0.66 -2.33; In 2.26 -0.46 -1.05; O -2.31 -0.95 -0.60; O -0.44 2.01 -1.62; In -1.38 0.35 -2.32; O 2.21 1.72 -0.67; O -1.52 -0.61 2.39; O 0.80 -2.48 1.47; In 1.44 2.76 0.92; O 3.28 -0.58 0.81", "formation_energy_eV": {"r²SCAN": 2.79, "HSE06": 2.86, "DD-PBE0": 3.48, "HISS": 3.98, "HSE06, relaxed": 2.93}, "of_which_the_images'_correction_in_r²SCAN_eV": 0.35, "a_lower_form_one_hop_away": {"hop": "the vacancy moves", "barrier_in_r²SCAN_eV": 0.37, "formation_energy_eV": {"r²SCAN": 1.17, "HSE06": 1.24, "DD-PBE0": 1.85, "HISS": 2.3, "HSE06, relaxed": 1.31}}, "formation_energy_at_the_chosen_site,_before_it_settles_eV": {"r²SCAN": 3.26, "HSE06": 3.48, "DD-PBE0": 4.09, "HISS": 4.73, "HSE06, relaxed": 3.51}}, {"charge": "+1", "starting_structures": "3, of which 3 gave electrons to the conduction band", "no_form": "r²SCAN found none here, and the hybrids weren't tried."}, {"charge": "0", "starting_structures": "26, of which 1 gave electrons to the conduction band", "trapped_electrons": {"of_the_highest_filled_level": "Sn with 4 O has 17% (and gains 0.71 e), Sn with 5 O has 8% (and gains 0.35 e)", "closest_of_those_metals": "Sn–Sn at 3.22 Å, against 3.28 in the perfect film"}, "film's_change": {"furthest_move": "O by 0.77 Å", "move_over_0.5_Å": "1 O", "bonds_broken": "1 In–O and 1 Sn–O", "bonds_made": "1 In–O"}, "atoms_within_3.5_Å_xyz": "Sn 1.65 0.67 0.65; In -1.64 0.94 -0.67; Sn -0.61 -1.51 1.38; O -2.41 -0.95 0.09; O -0.28 2.42 -0.93; O -0.33 -2.68 -0.28; O 0.69 1.62 2.25; O 2.61 -1.20 -0.10; O -1.44 -0.71 -2.45; O 1.13 -1.67 2.37; O -2.33 1.88 1.10; O 2.59 1.69 -0.80; Zn -1.86 -2.33 -1.37; O -1.53 -0.48 2.89", "trapped_electrons'_Kohn–Sham_level_eV": {"r²SCAN": -0.15, "HSE06": -0.57, "DD-PBE0": -1.19, "HISS": -1.01, "HSE06, relaxed": -0.74}, "formation_energy_eV": {"r²SCAN": 3.84, "HSE06": 3.74, "DD-PBE0": 3.76, "HISS": 4.33, "HSE06, relaxed": 3.73}}], "level_(+2/0)_from_the_conduction_edge_eV": {"r²SCAN": 0.52, "HSE06": 0.44, "DD-PBE0": 0.14, "HISS": 0.17, "HSE06, relaxed": 0.4}, "that_level_with_the_lower_forms_one_hop_away_eV": {"r²SCAN": 1.33, "HSE06": 1.25, "DD-PBE0": 0.96, "HISS": 1.01, "HSE06, relaxed": 1.21}, "stable_charge_at_the_conduction_edge,_before_any_hop": {"r²SCAN": "+2", "HSE06": "+2", "DD-PBE0": "+2", "HISS": "+2", "HSE06, relaxed": "+2"}, "those_methods_agree_on_it": true, "levels_with_every_charge_at_the_chosen_site_eV": {"(+2/0)": {"r²SCAN": 0.29, "HSE06": 0.13, "DD-PBE0": -0.16, "HISS": -0.2, "HSE06, relaxed": 0.11}}, "notes": ["At charge 0, in r²SCAN, the highest filled level lies over the conduction edge or within 0.3 eV of it, so in a larger cell the band may take its electrons.", "At charge 0, r²SCAN's search found a way under 0.2 eV high on which it gives electrons to the conduction band."], "note_on_the_runs": "A run of rough relaxations has up to four, with the time of all and the steps of the longest.", "run_times": ["rough r²SCAN relaxations of a search, in our DFT code, 27 runs (149 to 150 atoms): 57 to 1,453 s each on 4 vCPUs (AMD EPYC, AMD EPYC 9755, Intel Xeon).", "relaxations with a learned potential, and not DFT, 2 runs (149 atoms): 7 to 8 s each on one shared H100.", "r²SCAN relaxation and single point, in our DFT code, 4 runs (149 to 150 atoms): 154 to 407 s each on 8 vCPUs (AMD EPYC, AMD EPYC 9755, Intel Xeon).", "single points in HSE06, DD-PBE0, HISS, with the search for lower states, in our DFT code, 4 runs (149 to 150 atoms): 35 to 42 s each on one H100.", "HSE06 relaxation and single point, in our DFT code, 4 runs (149 to 150 atoms): 20 to 25 s each on one H100.", "the molecule O₂ in each method, in our DFT code (2 atoms): 44 s on one H200.", "r²SCAN force constants by finite differences, in our DFT code (150 atoms): 146 s on 8 vCPUs (AMD EPYC).", "single points in r²SCAN, HSE06, DD-PBE0, HISS, with the search for lower states, in our DFT code (150 atoms): 2,182 s on 32 vCPUs (AMD EPYC).", "single points in HSE06, with the search for lower states, in our DFT code (150 atoms): 34 s on one H100."]}